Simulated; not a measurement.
{"formula": "La3Ti4O12", "space_group": "Pnma", "property": "relaxed structure and formation energy", "method": {"name": "r²SCAN+U (U = 1.4 eV on Ti)", "program": "dft", "known_error": "On oxides and halides with a U in our tests, it missed measured formation enthalpies by 0.03 eV per atom and volumes by 1% on average. Its competing phases and elements may have used any of our builds. Put on one zero, their energies agreed within 0.13 meV per atom in nine of ten, but about one magnetic run in fifty ended in another state."}, "notes": ["A learned potential took the relaxation's first steps, and DFT finished it. No distortion of lower symmetry was looked for, except any that an order of spins or orbitals brings, so the crystal may be unstable against one.", "The hull is built from a list of measured and predicted phases of these elements, in the same method. Most of those were relaxed by a learned potential and then loosely by DFT, which in a few left the potential's cell as it was.", "The energies of the metals with a U, and of O₂, F₂ and Cl₂, each have a shift that is fitted to measured formation enthalpies.", "A label such as La1 counts that element's sites, in the structure's order.", "The formation energy is relative to double hcp La, Ti's fitted energy and O₂'s fitted energy.", "r²SCAN+U can choose the wrong magnetic order, or give one to a crystal that really has none."], "caution": "Some of these results are doubtful; see the notes after them.", "values": {"formation_energy_eV_per_atom": -3.586, "energy_above_hull_meV_per_atom": 11, "band_gap_eV": 0.18, "gap_is_direct": false, "least_direct_gap_eV": 0.21, "density_g_per_cm3": 5.65, "volume_Å3_per_atom": 12.37, "magnetic_order": "ferromagnetic", "kind_of_order_is_decided_in_this_method": false, "net_moment_μB_per_formula_unit": 1.0, "dimensions_of_bonding": 3, "is_polar": false, "nearest_neighbours_Å": {"Ti–O": 1.91, "La–O": 2.41}, "neighbours": {"La1": "8 O at 2.46 to 2.81 Å [1 more O at 3.26 Å]", "La2 and La3": "10 O at 2.41 to 3.04 Å [more O from 3.20 Å]", "Ti1 and Ti2": "6 O at 1.91 to 2.12 Å [TiO₆ octahedron, uneven bonds, angles 83 to 102°]", "O1, O6 and O7": "2 Ti at 1.91 to 2.10 Å (145 to 155° apart) and 2 La at 2.41 to 2.64 Å", "O2": "2 Ti at 2.03 Å (155° apart) and 3 La (1 at 2.44, 1 at 2.45 and 1 at 3.04 Å)", "O3": "2 Ti at 1.95 Å (164° apart) and 3 La (1 at 2.49, 1 at 2.95 and 1 at 2.96 Å)", "O4": "2 Ti at 1.92 Å (150° apart) and 2 La at 2.81 and 2.88 Å", "O5": "2 Ti at 1.95 and 1.99 Å (96° apart) and 2 La at 2.54 and 2.56 Å", "O8": "2 Ti at 2.00 and 2.12 Å (161° apart) and 3 La (1 at 2.48, 1 at 2.66 and 1 at 2.70 Å)"}, "shortest_distances_of_other_pairs_Å": {"Ti–Ti": 2.93, "La–Ti": 3.27, "La–La": 3.82}, "lowest_mixture_of_other_formulas": [{"formula": "La2Ti2O7", "space_group": "P2_1", "share_of_atoms": 0.579, "formation_energy_eV_per_atom": -3.661, "structure_is_from": "the Materials Project"}, {"formula": "LaTi2O5", "space_group": "Pba2", "share_of_atoms": 0.421, "formation_energy_eV_per_atom": -3.51, "structure_is_by_analogy": true}], "energy_above_that_mixture_meV_per_atom": 11}, "structure": {"cell": {"a": 22.127, "b": 7.815, "c": 5.438}, "sites": [["La", "4c", 0.0304, 0.25, 0.0416], ["La", "4c", 0.18, 0.25, 0.5539], ["La", "4c", 0.3033, 0.25, 0.0458], ["Ti", "8d", 0.0651, 0.5126, 0.5441], ["Ti", "8d", 0.1815, 0.5031, 0.045], ["O", "4c", 0.0698, 0.25, 0.4643], ["O", "4c", 0.1939, 0.25, 0.1093], ["O", "4c", 0.3126, 0.25, 0.5021], ["O", "4c", 0.4319, 0.25, 0.1334], ["O", "8d", 0.0103, 0.529, 0.265], ["O", "8d", 0.1137, 0.0537, 0.8422], ["O", "8d", 0.1387, 0.5241, 0.3583], ["O", "8d", 0.2401, 0.027, 0.7679]], "relaxed_in": "r²SCAN+U (U = 1.4 eV on Ti)", "before_relaxation": {"source": "a guess, made by putting other elements into another crystal's structure, and relaxing or resizing it with learned potentials", "space_group": "Pnma", "cell": {"a": 22.07, "b": 7.765, "c": 5.463}, "sites": [["La", "4c", 0.0324, 0.25, 0.0389], ["La", "4c", 0.181, 0.25, 0.5584], ["La", "4c", 0.3056, 0.25, 0.0523], ["Ti", "8d", 0.0642, 0.5101, 0.5457], ["Ti", "8d", 0.1824, 0.5012, 0.0512], ["O", "4c", 0.0689, 0.25, 0.4733], ["O", "4c", 0.1946, 0.25, 0.1129], ["O", "4c", 0.3113, 0.25, 0.5077], ["O", "4c", 0.4311, 0.25, 0.1297], ["O", "8d", 0.0098, 0.5277, 0.2616], ["O", "8d", 0.1161, 0.0513, 0.8403], ["O", "8d", 0.1387, 0.5206, 0.3545], ["O", "8d", 0.2409, 0.0259, 0.7774]]}}, "notes_on_the_results": {"notes": ["Through its 8 O, La1 shares edges with 3 La and 6 Ti, and corners with 2 La and 4 Ti. Through its 10 O, La2 shares faces with 1 La and 4 Ti, edges with 4 La and 4 Ti, and corners with 3 La. Through its 10 O, La3 shares faces with 1 La and 4 Ti, edges with 3 La and 4 Ti, and corners with 7 La. Through its 6 O, Ti1 shares a face with 1 La, edges with 4 La and 1 Ti, and corners with 1 La and 4 Ti (Ti–O–Ti 145 to 155°). Through its 6 O, Ti2 shares faces with 3 La, edges with 3 La, and corners with 1 La and 6 Ti (Ti–O–Ti 145 to 164°).", "Another structure of this formula, one from the Materials Project in space group Amm2, lies 24 meV per atom above the crystal.", "The relaxed crystal is itself among the listed phases, one built by analogy with a form of Nd₃Ti₄O₁₂.", "The magnetic order is undecided, since the lowest states are too close to rank with confidence.", "The gap depends on the order: in r²SCAN+U and on the same k-points, another state, with opposed spins and no net moment, has a gap that is 0.06 eV wider.", "Occupations of the d shells' natural orbitals, out of 1 for each spin, with U = 1.4 eV on Ti: Ti1, majority 0.29, 0.28, 0.27, 0.17, 0.15 and minority 0.29, 0.28, 0.16, 0.15 × 2; Ti2, majority 0.48, 0.27, 0.26, 0.16, 0.15 and minority 0.26 × 2, 0.14 × 2, 0.13.", "The electrons with a U may settle in several states, and this is the lowest that a search found in this cell.", "The band gap is indirect, from the zone-boundary point k = (0, 0.5, 0.5) to the zone-boundary point k = (0, 0.5, 0). Both edges of the gap belong to the majority spin. The least direct gap within one spin lies at a point near k = (0, 0.43, 0). Here k is in the reciprocal axes of the conventional cell.", "Where a spin is spread over several atoms, as here, the gap in r²SCAN+U was mostly from a tenth to nearly all of HSE06's in our tests."]}, "run_times": {"relaxation_and_ground_state": ["The learned potential PET-MAD, first guess at the structure, which DFT may not use (76 atoms): 11 s on 4 vCPUs (AMD EPYC).", "r²SCAN+U single point, 16 runs: from 12 s (76 atoms, 16 k-points, light settings) to 15 min (76 atoms, 16 k-points, spin-polarised, light settings) on 16 vCPUs, summing to 45 min.", "r²SCAN+U search for the lowest filling of the orbitals, 2 runs (76 atoms, 6 k-points, spin-polarised, light settings): 65 s to 3.6 min each on 16 vCPUs (Intel Xeon).", "r²SCAN+U relaxation, 4 runs (spin-polarised): from 3.4 min (76 atoms, 48 k-points, 9 steps) to 14 min (152 atoms, 12 k-points, 8 steps) on 16 vCPUs, summing to 30 min.", "r²SCAN+U single point, 27 runs (spin-polarised, light settings): from 79 s (76 atoms, 16 k-points) to 43 min (152 atoms, 8 k-points) on 16 vCPUs, summing to 3.3 h.", "r²SCAN+U single point with band energies, 6 runs (76 atoms, 48 k-points, spin-polarised): from 97 s (bands at 7 k-points) to 3.8 min (bands at 57 k-points) on 16 vCPUs (Intel Xeon), summing to 14 min.", "Together these used 78 vCPU-hours."]}}